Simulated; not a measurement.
{"material": "amorphous AlPO₄ on monolayer MoS₂", "family": "amorphous insulators on monolayer channels", "design": {"channel": "MoS2", "host": "P", "guest": "Al", "share": 0.5, "nitrogen": 0}, "what": "one periodic stack of amorphous AlPO₄ and monolayer MoS₂, with two interfaces", "formula": "Al21Mo12H8O88P21S24", "method": "A stack is periodic, with one perfect trigonal prismatic sheet of 12 formula units between the two faces of a film of the insulator. The film was melted and quenched alone by the learned potential PET-MAD, with every mass set to 25 u, and four hydrogens on each face, which extra anions balance (two H₂O in an oxide). Restraints kept it within 21 Å, the anions apart, and each hydrogen on an anion near its face. That potential, with D3's dispersion, laid the sheet on the film and set the stack's height. Then r²SCAN+rVV10 relaxed its atoms for up to about eight steps at Γ, and r²SCAN at one other k-point lined up the sheet and the film's middle by the potentials at their atoms. The insulator's edges are medians over 6 cells of the glass alone, which PET-MAD quenched and r²SCAN relaxed. They are from PBE0 with 1/ε∞ of exact exchange, in one snapshot of PET-MAD's zero-point and 300 K vibrations. The sheet is cut from the 2H crystal, as r²SCAN+rVV10 relaxes that. Its edges are the free sheet's in HSE06, each moved as spin–orbit coupling moves r²SCAN's. The code is our DFT code, but for the crystal, the spin–orbit shifts and the glass's ε∞, which are VASP's.", "check_against_measurements": {"summary": "This method failed its check, against 20 barriers for holes by photoemission on MoS₂ and WS₂ of one or more layers. A change of insulator was 1.31 eV off (root mean square), where 0.5 was allowed and predicting no change gives 1.28. The values were 1.0 eV off, and the worst, one each of TiO₂ and ZnO, 2.5 eV. Three changes of channel on silica were 0.95 eV off, against 0.57. Six conduction edges by internal photoemission were from 0.4 eV too low to 1.4 eV too high. These figures are from before hydrogen was tethered to the anions in the melt. The channel's gap, which the barrier for electrons subtracts, is unchecked, as are the density, the permittivity and the bonds.", "properties": {}}, "caveats": ["The barriers rest on the dipoles of the film's faces, which the potential and the assumed amount of hydrogen set, and the standard errors leave that out. The potential feels no long-range field, and nothing keeps a film unpolarised. So a stack's barriers are for the film's middle, between faces whose own can differ by 2 eV. An insulator that is grown on a sheet may meet it quite differently, and its screening of the sheet's gap isn't included.", "A stack has a gap if r²SCAN gives it over 0.3 eV at its one k-point. The others are averaged in, and the mean is unsound if they are the majority.", "By our own rule, a cell is partly crystallised if its cations' strongest Bragg peak is over half a perfect crystal's. Glassy ones have 0.15 to 0.4 of it, and some lie between.", "The hybrid's gaps of these glasses can miss those of real films by about 2 eV either way. Silica's is 9.9 eV against a measured 8.9 (Afanas'ev and Stesmans, 2000).", "The quick quench leaves defects in some films, such as molecules of water, or silicon with under four anions."], "against_photoemission": "This very pair wasn't compared. In the check's Al₂O₃ on monolayer MoS₂, the insulator's conduction edge over the channel's valence edge is 0.31 eV above one group's measured value, and the barrier for holes is 0.61 eV below one group's measured value. In the check's Al₂O₃ on multilayer MoS₂, the barrier for holes is within 0.1 eV of the median of 2 series of measurements (whose values span 0.0 eV). In the check's Al₀.₅₇Hf₀.₄₃O₁.₇₂ on multilayer MoS₂, the barrier for holes is 0.18 eV below one group's measured value. In the check's Al₀.₇₁Hf₀.₂₉O₁.₆₅ on multilayer MoS₂, the barrier for holes is 0.25 eV below one group's measured value. This design may miss by another amount.", "this_stack": {"electron_barrier_ev": 4.518, "hole_barrier_ev": 2.462, "r2scan_gap_at_one_k_point_ev": 0.062}, "mean_of_all_stacks": {"electron_barrier_ev": 3.181, "hole_barrier_ev": 3.795, "percent_with_a_gap": 75.0}, "partly_crystallised": false, "strongest_bragg_peak_of_the_cations": 0.182, "closest_pair_across_without_hydrogen": {"atoms": "S–O", "angstrom": 2.78}, "hydrogens_on_no_anion": 0, "oxygens_with_two_or_more_hydrogens": 0, "quench_ps": 14.4, "structure_from_learned_potential": {"lattice_angstrom": [[11.0, 0.0, 0.0], [-5.5, 9.526, 0.0], [0.0, 0.0, 26.861]], "sites_fractional": [["Mo", 0.1611, 0.6793, 0.0593], ["S", 0.8303, 0.347, 0.0025], ["S", 0.829, 0.347, 0.1184], ["Mo", 0.3282, 0.0135, 0.0591], ["S", 0.9945, 0.6794, 0.0017], ["S", 0.9961, 0.6805, 0.1177], ["Mo", 0.1597, 0.178, 0.0614], ["S", 0.8289, 0.8476, 0.002], ["S", 0.8287, 0.8462, 0.1183], ["Mo", 0.3282, 0.5134, 0.0606], ["S", 0.9948, 0.1795, 0.0031], ["S", 0.9934, 0.1795, 0.1192], ["Mo", 0.4957, 0.8474, 0.0595], ["S", 0.1614, 0.5114, 0.0023], ["S", 0.1617, 0.5143, 0.1181], ["Mo", 0.4964, 0.3483, 0.0597], ["S", 0.1606, 0.014, 0.002], ["S", 0.1623, 0.0116, 0.1182], ["Mo", 0.6628, 0.6806, 0.0598], ["S", 0.3247, 0.344, 0.0044], ["S", 0.3294, 0.3472, 0.1185], ["Mo", 0.8279, 0.0132, 0.0609], ["S", 0.4948, 0.6791, 0.0022], ["S", 0.4964, 0.6816, 0.1179], ["Mo", 0.663, 0.1809, 0.0603], ["S", 0.3285, 0.8467, 0.0011], ["S", 0.3286, 0.8468, 0.1163], ["Mo", 0.8298, 0.5135, 0.06], ["S", 0.4966, 0.1816, 0.0016], ["S", 0.4951, 0.182, 0.1165], ["Mo", 0.9951, 0.846, 0.0597], ["S", 0.6637, 0.5143, 0.002], ["S", 0.6633, 0.5152, 0.1173], ["Mo", 0.995, 0.3461, 0.0607], ["S", 0.6631, 0.0154, 0.0031], ["S", 0.6604, 0.0132, 0.1184], ["O", 0.5551, 0.586, 0.7387], ["Al", 0.4101, 0.0528, 0.6262], ["P", 0.4681, 0.3863, 0.4436], ["O", 0.9278, 0.4788, 0.8411], ["O", 0.2513, 0.0256, 0.7813], ["O", 0.661, 0.8997, 0.8019], ["O", 0.7531, 0.3864, 0.3147], ["O", 0.5181, 0.7267, 0.6718], ["P", 0.927, 0.7794, 0.8622], ["O", 0.6253, 0.8233, 0.3291], ["Al", 0.841, 0.7981, 0.6275], ["O", 0.9756, 0.7875, 0.8081], ["O", 0.6091, 0.7954, 0.5108], ["Al", 0.4348, 0.1313, 0.7928], ["O", 0.7891, 0.42, 0.6295], ["O", 0.2371, 0.7927, 0.2271], ["O", 0.1804, 0.2536, 0.797], ["O", 0.0451, 0.4182, 0.5722], ["O", 0.4287, 0.9294, 0.6563], ["P", 0.8559, 0.7864, 0.2819], ["O", 0.4883, 0.8574, 0.2491], ["P", 0.7132, 0.161, 0.743], ["P", 0.4004, 0.0077, 0.5093], ["Al", 0.0729, 0.7135, 0.2583], ["O", 0.6047, 0.3821, 0.4349], ["Al", 0.9825, 0.9808, 0.3753], ["O", 0.9915, 0.9597, 0.6371], ["P", 0.7901, 0.5259, 0.5865], ["O", 0.4185, 0.065, 0.5609], ["O", 0.1576, 0.1308, 0.7006], ["P", 0.7868, 0.4705, 0.8467], ["O", 0.4664, 0.1565, 0.8563], ["O", 0.3647, 0.9682, 0.294], ["P", 0.6197, 0.7176, 0.7073], ["Al", 0.728, 0.2316, 0.3451], ["O", 0.1861, 0.3406, 0.3195], ["O", 0.8853, 0.9582, 0.7527], ["Al", 0.9858, 0.3847, 0.8052], ["O", 0.8951, 0.1608, 0.4783], ["O", 0.6477, 0.369, 0.2243], ["O", 0.4021, 0.4033, 0.3964], ["O", 0.5018, 0.5057, 0.4793], ["O", 0.7814, 0.2697, 0.4107], ["O", 0.0645, 0.6354, 0.3149], ["P", 0.4556, 0.5255, 0.8634], ["O", 0.2073, 0.233, 0.8906], ["O", 0.1089, 0.4858, 0.7618], ["Al", 0.3797, 0.757, 0.6545], ["O", 0.8807, 0.509, 0.5439], ["O", 0.0407, 0.3106, 0.8524], ["O", 0.5427, 0.154, 0.373], ["O", 0.7172, 0.8105, 0.5926], ["O", 0.4282, 0.837, 0.3705], ["O", 0.6481, 0.4828, 0.5703], ["O", 0.4296, 0.2713, 0.7605], ["Al", 0.5755, 0.4476, 0.7631], ["O", 0.1809, 0.737, 0.7696], ["Al", 0.2136, 0.0884, 0.4535], ["O", 0.9665, 0.1165, 0.3437], ["O", 0.9398, 0.3176, 0.3197], ["O", 0.8839, 0.9571, 0.4319], ["O", 0.9039, 0.8372, 0.3355], ["Al", 0.936, 0.307, 0.4427], ["O", 0.9981, 0.4538, 0.4802], ["O", 0.7567, 0.6274, 0.2825], ["O", 0.3432, 0.7059, 0.5895], ["O", 0.4337, 0.0305, 0.2057], ["O", 0.8335, 0.2384, 0.7786], ["O", 0.666, 0.9593, 0.9045], ["O", 0.3305, 0.616, 0.501], ["O", 0.9516, 0.5288, 0.2343], ["Al", 0.243, 0.1761, 0.757], ["O", 0.7428, 0.2559, 0.6959], ["P", 0.1762, 0.3046, 0.8497], ["O", 0.1422, 0.661, 0.5327], ["O", 0.6581, 0.0684, 0.3147], ["O", 0.9877, 0.8112, 0.2515], ["Al", 0.6735, 0.8464, 0.8625], ["O", 0.2657, 0.978, 0.4837], ["Al", 0.4967, 0.6589, 0.4742], ["Al", 0.9352, 0.472, 0.2992], ["P", 0.4961, 0.7446, 0.3616], ["Al", 0.6794, 0.9413, 0.2731], ["O", 0.4794, 0.4061, 0.2989], ["P", 0.1186, 0.9973, 0.6699], ["P", 0.3024, 0.7056, 0.5364], ["O", 0.8853, 0.6742, 0.606], ["O", 0.7907, 0.8643, 0.2571], ["P", 0.3823, 0.9065, 0.2451], ["P", 0.7043, 0.8971, 0.5506], ["O", 0.8119, 0.6103, 0.8705], ["Al", 0.4846, 0.9968, 0.3415], ["O", 0.4506, 0.4478, 0.9129], ["P", 0.9326, 0.0451, 0.4794], ["O", 0.3695, 0.6721, 0.7705], ["O", 0.2346, 0.6474, 0.6912], ["O", 0.7468, 0.7246, 0.6817], ["O", 0.6734, 0.0072, 0.5649], ["O", 0.5304, 0.0968, 0.4777], ["O", 0.696, 0.3566, 0.8851], ["O", 0.521, 0.482, 0.824], ["P", 0.7352, 0.9124, 0.7525], ["Al", 0.1174, 0.8494, 0.7668], ["O", 0.2435, 0.0308, 0.6369], ["O", 0.1506, 0.0403, 0.3949], ["Al", 0.6077, 0.2256, 0.4314], ["P", 0.6713, 0.3339, 0.6687], ["P", 0.0168, 0.4962, 0.5349], ["P", 0.232, 0.6377, 0.7491], ["O", 0.7166, 0.4422, 0.7959], ["O", 0.8273, 0.8385, 0.8652], ["O", 0.5377, 0.2246, 0.6454], ["O", 0.063, 0.3311, 0.3987], ["O", 0.3852, 0.8562, 0.5128], ["O", 0.5715, 0.1187, 0.765], ["O", 0.527, 0.6799, 0.8746], ["O", 0.7626, 0.0654, 0.224], ["P", 0.0452, 0.2759, 0.3451], ["Al", 0.6431, 0.4443, 0.2824], ["O", 0.3908, 0.6056, 0.3373], ["Al", 0.3711, 0.4364, 0.3348], ["O", 0.71, 0.0283, 0.7217], ["O", 0.8591, 0.9548, 0.5259], ["O", 0.3659, 0.2457, 0.4671], ["O", 0.0348, 0.8266, 0.9011], ["O", 0.5346, 0.715, 0.4132], ["O", 0.0873, 0.102, 0.4894], ["O", 0.082, 0.8729, 0.7048], ["O", 0.6554, 0.4291, 0.704], ["O", 0.2957, 0.4703, 0.8511], ["H", 0.8645, 0.4928, 0.2156], ["H", 0.5909, 0.3781, 0.1992], ["H", 0.4937, 0.1233, 0.2198], ["H", 0.7356, 0.1358, 0.2229], ["H", 0.3864, 0.1322, 0.8773], ["H", 0.7207, 0.0585, 0.8993], ["H", 0.3629, 0.3532, 0.9116], ["H", 0.5985, 0.2756, 0.8742]]}, "structure_after_r2scan": {"lattice_angstrom": [[11.0, 0.0, 0.0], [-5.5, 9.526, 0.0], [0.0, 0.0, 26.861]], "sites_fractional": [["Mo", 0.141, 0.6889, 0.0596], ["S", 0.8094, 0.3557, 0.0033], ["S", 0.8093, 0.3553, 0.119], ["Mo", 0.3073, 0.0222, 0.0595], ["S", 0.9734, 0.6884, 0.0027], ["S", 0.9766, 0.69, 0.1186], ["Mo", 0.1398, 0.1876, 0.0617], ["S", 0.8082, 0.8563, 0.0025], ["S", 0.8087, 0.8561, 0.1189], ["Mo", 0.3087, 0.5226, 0.0611], ["S", 0.9749, 0.1885, 0.003], ["S", 0.9734, 0.1881, 0.1194], ["Mo", 0.476, 0.8568, 0.06], ["S", 0.1419, 0.521, 0.0025], ["S", 0.1423, 0.5239, 0.1185], ["Mo", 0.4759, 0.357, 0.0608], ["S", 0.1398, 0.0228, 0.0025], ["S", 0.1417, 0.0207, 0.1188], ["Mo", 0.6424, 0.6896, 0.0608], ["S", 0.3056, 0.3536, 0.005], ["S", 0.3086, 0.356, 0.1193], ["Mo", 0.8073, 0.022, 0.061], ["S", 0.4755, 0.6885, 0.0026], ["S", 0.476, 0.6905, 0.1185], ["Mo", 0.6416, 0.1891, 0.0611], ["S", 0.3082, 0.8558, 0.0013], ["S", 0.3076, 0.8556, 0.1162], ["Mo", 0.8093, 0.5221, 0.0613], ["S", 0.4761, 0.191, 0.0023], ["S", 0.473, 0.1886, 0.1175], ["Mo", 0.975, 0.8557, 0.0605], ["S", 0.6437, 0.5231, 0.0034], ["S", 0.6428, 0.5237, 0.119], ["Mo", 0.9761, 0.3556, 0.0611], ["S", 0.6424, 0.0245, 0.0032], ["S", 0.641, 0.0216, 0.1185], ["O", 0.5813, 0.6111, 0.7454], ["Al", 0.4184, 0.0565, 0.6247], ["P", 0.469, 0.3709, 0.4427], ["O", 0.9384, 0.4911, 0.8414], ["O", 0.2597, 0.0346, 0.7818], ["O", 0.6715, 0.9107, 0.8019], ["O", 0.756, 0.372, 0.3128], ["O", 0.5318, 0.7349, 0.6751], ["P", 0.9348, 0.7885, 0.8625], ["O", 0.6282, 0.8082, 0.3301], ["Al", 0.8549, 0.8073, 0.6281], ["O", 0.9841, 0.797, 0.8085], ["O", 0.61, 0.7733, 0.5132], ["Al", 0.443, 0.1395, 0.7936], ["O", 0.7945, 0.4294, 0.6298], ["O", 0.2421, 0.7843, 0.2259], ["O", 0.1897, 0.2642, 0.7973], ["O", 0.0389, 0.4099, 0.5732], ["O", 0.4392, 0.9336, 0.6547], ["P", 0.8565, 0.7703, 0.2808], ["O", 0.489, 0.8409, 0.2496], ["P", 0.7209, 0.1718, 0.7428], ["P", 0.4036, 0.9968, 0.5085], ["Al", 0.0767, 0.7021, 0.2569], ["O", 0.6068, 0.369, 0.4336], ["Al", 0.9848, 0.9683, 0.3734], ["O", 0.0037, 0.9707, 0.6368], ["P", 0.7992, 0.5361, 0.5864], ["O", 0.4218, 0.0597, 0.5593], ["O", 0.1703, 0.141, 0.7006], ["P", 0.7961, 0.481, 0.8464], ["O", 0.4794, 0.1591, 0.857], ["O", 0.3699, 0.9582, 0.2932], ["P", 0.6396, 0.7337, 0.7095], ["Al", 0.7315, 0.2185, 0.3441], ["O", 0.1894, 0.3295, 0.3187], ["O", 0.9017, 0.9777, 0.7551], ["Al", 0.9917, 0.3924, 0.8058], ["O", 0.9016, 0.1527, 0.4772], ["O", 0.6322, 0.3388, 0.2247], ["O", 0.4025, 0.3887, 0.3958], ["O", 0.4997, 0.4877, 0.4793], ["O", 0.7852, 0.2579, 0.4095], ["O", 0.0669, 0.6238, 0.3133], ["P", 0.4636, 0.5318, 0.8651], ["O", 0.2137, 0.2416, 0.8911], ["O", 0.114, 0.4931, 0.7617], ["Al", 0.3944, 0.7624, 0.654], ["O", 0.8852, 0.5128, 0.5437], ["O", 0.0488, 0.3204, 0.8527], ["O", 0.5469, 0.1428, 0.3716], ["O", 0.7283, 0.8197, 0.5947], ["O", 0.4326, 0.8259, 0.3707], ["O", 0.6579, 0.4994, 0.5715], ["O", 0.4386, 0.2804, 0.762], ["Al", 0.5842, 0.4576, 0.7643], ["O", 0.1866, 0.7446, 0.7684], ["Al", 0.2151, 0.0714, 0.4517], ["O", 0.9706, 0.1051, 0.342], ["O", 0.9444, 0.3065, 0.3186], ["O", 0.8849, 0.948, 0.429], ["O", 0.9048, 0.823, 0.334], ["Al", 0.9404, 0.2998, 0.4424], ["O", 0.9971, 0.4457, 0.4805], ["O", 0.7586, 0.6107, 0.281], ["O", 0.3492, 0.6993, 0.5907], ["O", 0.4464, 0.0204, 0.2051], ["O", 0.8395, 0.2495, 0.779], ["O", 0.6732, 0.9665, 0.905], ["O", 0.3317, 0.6042, 0.5024], ["O", 0.958, 0.5175, 0.2323], ["Al", 0.2528, 0.1862, 0.7576], ["O", 0.7497, 0.2676, 0.6961], ["P", 0.1842, 0.3141, 0.85], ["O", 0.1464, 0.6538, 0.5337], ["O", 0.6614, 0.0539, 0.3139], ["O", 0.9882, 0.7968, 0.25], ["Al", 0.6824, 0.8552, 0.8624], ["O", 0.2676, 0.9629, 0.4828], ["Al", 0.4953, 0.6415, 0.4753], ["Al", 0.9385, 0.4598, 0.2978], ["P", 0.4987, 0.7316, 0.3629], ["Al", 0.6777, 0.922, 0.2738], ["O", 0.48, 0.3939, 0.2978], ["P", 0.1301, 0.0075, 0.67], ["P", 0.306, 0.696, 0.5376], ["O", 0.8993, 0.6835, 0.6063], ["O", 0.7891, 0.8471, 0.2564], ["P", 0.3876, 0.8959, 0.2447], ["P", 0.7089, 0.8885, 0.5485], ["O", 0.8191, 0.6203, 0.8703], ["Al", 0.488, 0.9846, 0.3412], ["O", 0.4557, 0.4559, 0.9154], ["P", 0.936, 0.0351, 0.4767], ["O", 0.3721, 0.679, 0.773], ["O", 0.2486, 0.6532, 0.6918], ["O", 0.7635, 0.7374, 0.683], ["O", 0.6764, 0.0012, 0.5571], ["O", 0.5329, 0.0837, 0.4762], ["O", 0.7057, 0.3667, 0.8847], ["O", 0.5259, 0.4831, 0.8263], ["P", 0.751, 0.9287, 0.7533], ["Al", 0.125, 0.8603, 0.767], ["O", 0.2544, 0.0373, 0.6374], ["O", 0.1517, 0.0233, 0.3931], ["Al", 0.6109, 0.213, 0.4303], ["P", 0.6747, 0.3421, 0.6681], ["P", 0.0162, 0.4905, 0.5352], ["P", 0.2353, 0.6436, 0.7492], ["O", 0.7279, 0.454, 0.7953], ["O", 0.8374, 0.8498, 0.8657], ["O", 0.5453, 0.2291, 0.6436], ["O", 0.0662, 0.3198, 0.398], ["O", 0.3899, 0.8465, 0.514], ["O", 0.578, 0.1266, 0.7644], ["O", 0.5379, 0.6871, 0.8749], ["O", 0.7591, 0.0465, 0.2235], ["P", 0.0486, 0.2647, 0.3444], ["Al", 0.6426, 0.4273, 0.2817], ["O", 0.3929, 0.5934, 0.3382], ["Al", 0.3733, 0.4243, 0.3347], ["O", 0.7217, 0.0404, 0.7216], ["O", 0.8605, 0.9415, 0.5228], ["O", 0.3677, 0.2285, 0.4654], ["O", 0.0434, 0.8345, 0.9014], ["O", 0.5359, 0.7016, 0.4146], ["O", 0.0898, 0.088, 0.487], ["O", 0.0905, 0.8821, 0.705], ["O", 0.6544, 0.4352, 0.7031], ["O", 0.3043, 0.4798, 0.8522], ["H", 0.8741, 0.4831, 0.2122], ["H", 0.567, 0.3449, 0.2025], ["H", 0.5013, 0.1144, 0.2195], ["H", 0.7236, 0.1105, 0.2213], ["H", 0.3992, 0.1309, 0.8784], ["H", 0.7011, 0.061, 0.8955], ["H", 0.3684, 0.3612, 0.9135], ["H", 0.6102, 0.2826, 0.8738]]}, "definitions": "The barrier for holes is the channel's valence edge less the insulator's, and that for electrons is the insulator's conduction edge less the channel's. By our own rule, the glass's valence edge passes over one filled level for every 20 anions, which in oxides usually puts it 0.2 to 0.7 eV under the highest, and with nitrogen can put it further. Its conduction edge passes over up to as many empty levels that are spread over fewer than ten atoms.", "run_times": ["r²SCAN and HSE06 on the channel in our DFT code, 2 runs (3 to 12 atoms): 8 to 30 s each on 16 vCPUs (AMD EPYC, Intel Xeon).", "melt, quench and vibrations of the glass with PET-MAD, 6 runs (114 atoms): 1,860 to 2,666 s each on 4 vCPUs (AMD EPYC, Intel Xeon).", "r²SCAN relaxation of the glass in our DFT code, 6 runs (114 atoms): 264 to 468 s each on 16 vCPUs (AMD EPYC, Intel Xeon).", "levels of the glass in our DFT code, once with HSE06 and twice with dielectric-dependent PBE0, 6 runs (114 atoms): 201 to 422 s each on 16 vCPUs (AMD EPYC).", "melt and quench of the film with PET-MAD, 16 runs (138 atoms): 1,365 to 2,712 s each on 4 vCPUs (AMD EPYC, Intel Xeon).", "relaxation of the sheet on the film with PET-MAD and D3, 16 runs (174 atoms): 286 to 828 s each on 4 vCPUs (AMD EPYC, Intel Xeon).", "r²SCAN+rVV10 relaxation of the stack in our DFT code, 16 runs (174 atoms): 56 to 280 s each on 16 vCPUs (AMD EPYC, Intel Xeon)."]}